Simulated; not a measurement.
{"formula": "Ti3Nb2Ir", "space_group": "Cmmm", "property": "relaxed structure and formation energy", "method": {"name": "r²SCAN", "program": "dft", "known_error": "On alloys and other crystals with few anions or none in our tests, it missed measured formation enthalpies by 0.05 eV per atom and volumes by 1.5% on average. Its competing phases and elements may have used any of our builds. Put on one zero, their energies agreed within 0.13 meV per atom in nine of ten, but about one magnetic run in fifty ended in another state."}, "notes": ["A learned potential took the relaxation's first steps, and DFT finished it. No distortion of lower symmetry was looked for, except any that an order of spins or orbitals brings, so the crystal may be unstable against one.", "The values with spin–orbit coupling rest on a further run, with no atom moved. All the others leave it out.", "The hull is built from a list of measured and predicted phases of these elements, in the same method. Most of those were relaxed by a learned potential and then loosely by DFT, which in a few left the potential's cell as it was.", "In our tests the cohesive energies of 22 transition metals missed by 0.4 eV per atom on average, and a compound carries its elements' errors in proportion.", "The states at the Fermi level are averaged over about 0.1 eV.", "A label such as Ti1 counts that element's sites, in the structure's order.", "The formation energy is relative to ω-Ti (lower in r²SCAN than its usual form), bcc Nb and fcc Ir.", "Our list of phases has no other structure of this formula, so none was compared."], "structure": {"cell": {"a": 4.424, "b": 13.378, "c": 6.631}, "sites": [["Ti", "4k", 0, 0, 0.2695], ["Ti", "8n", 0, 0.3304, 0.2668], ["Nb", "2b", 0.5, 0, 0], ["Nb", "2c", 0.5, 0, 0.5], ["Nb", "4i", 0, 0.1661, 0], ["Ir", "4j", 0, 0.1676, 0.5]], "relaxed_in": "r²SCAN", "before_relaxation": {"source": "a calculated one from the Alexandria database", "space_group": "Cmmm", "cell": {"a": 4.464, "b": 13.427, "c": 6.598}, "sites": [["Ti", "4k", 0, 0, 0.2649], ["Ti", "8n", 0, 0.3304, 0.2645], ["Nb", "2b", 0.5, 0, 0], ["Nb", "2c", 0.5, 0, 0.5], ["Nb", "4i", 0, 0.1667, 0], ["Ir", "4j", 0, 0.1672, 0.5]]}}, "values": {"formation_energy_eV_per_atom": -0.361, "energy_above_hull_meV_per_atom": 49, "cohesive_energy_eV_per_atom": 6.03, "band_gap_eV": 0.0, "states_at_fermi_level_per_eV_per_atom": 1.03, "unenhanced_sommerfeld_coefficient_mJ_per_K2_per_mol_of_atoms": 2.42, "density_g_per_cm3": 8.83, "volume_Å3_per_atom": 16.35, "magnetic_order": "none", "formation_energy_with_spin_orbit_eV_per_atom": -0.361, "band_gap_with_spin_orbit_eV": 0.0, "states_at_fermi_level_with_spin_orbit_per_eV_per_atom": 1.03, "dimensions_of_bonding": 3, "is_polar": false, "nearest_neighbours_Å": {"Ti–Ir": 2.67, "Ti–Nb": 2.69}, "neighbours": {"Ti1": "6 Nb (2 at 2.69, 2 at 2.84 and 2 at 2.85 Å), 2 Ir at 2.71 Å and 5 Ti (1 at 3.06 and 4 at 3.17 Å)", "Ti2": "3 Ir (1 at 2.67 and 2 at 2.70 Å), 5 Nb at 2.75 to 2.88 Å and 5 Ti (3 at 3.09 and 2 at 3.17 Å)", "Nb1": "8 Ti (4 at 2.84 and 4 at 2.88 Å) and 6 Nb (4 at 3.14 and 2 at 3.32 Å)", "Nb2": "8 Ti (4 at 2.69 and 4 at 2.75 Å), 4 Ir at 3.15 Å and 2 Nb at 3.32 Å", "Nb3": "8 Ti (2 at 2.82, 4 at 2.83 and 2 at 2.85 Å), 4 Nb (2 at 3.14 and 2 at 3.15 Å) and 2 Ir at 3.32 Å", "Ir": "8 Ti (2 at 2.67, 4 at 2.70 and 2 at 2.71 Å), 2 Ir at 3.12 Å and 4 Nb (2 at 3.15 and 2 at 3.32 Å)"}, "lowest_mixture_of_other_formulas": [{"formula": "Ti3Ir", "space_group": "Pm-3n", "share_of_atoms": 0.667, "formation_energy_eV_per_atom": -0.614, "structure_is_from": "the Materials Project"}, {"formula": "Nb", "share_of_atoms": 0.333}], "energy_above_that_mixture_meV_per_atom": 49}, "notes_on_the_results": {"notes": ["No lower state came from starting with parallel or opposed spins."]}, "run_times": {"relaxation_and_ground_state": ["The learned potential PET-MAD, first guess at the structure, which DFT may not use (12 atoms): 10 s on 4 vCPUs (Intel Xeon).", "r²SCAN single point, 17 runs (12 atoms): from 13 s (160 k-points, light settings) to 36 s (160 k-points, spin-polarised, light settings) on 4 vCPUs (AMD EPYC), summing to 6.6 min.", "r²SCAN single point, 4 runs: from 9 s (12 atoms, 480 k-points) to 21 s (24 atoms, 80 k-points, spin-polarised, light settings) on 16 vCPUs, summing to 64 s.", "r²SCAN relaxation (12 atoms, 192 k-points, 6 steps): 17 s on 16 vCPUs (AMD EPYC).", "r²SCAN single point with band energies (12 atoms, 216 k-points, bands at 214 k-points): 17 s on 16 vCPUs (AMD EPYC).", "r²SCAN single point with density of states (12 atoms, 135 k-points, 1,080-point k-mesh for the density of states): 16 s on 16 vCPUs (AMD EPYC).", "r²SCAN+SOC single point with density of states (12 atoms, 135 k-points, 1,080-point k-mesh for the density of states): 42 s on 16 vCPUs (AMD EPYC).", "Together these used 69 vCPU-minutes."]}}